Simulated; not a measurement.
{"formula": "AlGeO3", "space_group": "P-31m", "property": "point defect", "of": {"defect": "O vacancy"}, "method": {"name": "DD-RSH-CAM supercell at one k-point, with the atoms held where r²SCAN left them after a search in PBEsol, and corrected for its size", "program": "VASP 6.6.1, with our DFT code for the band gap and the permittivities, and pydefect 0.10.1 for the correction", "known_error": "Seven anion vacancies' levels were 0.2 eV from measured ones on average."}, "notes": ["Charges from +2 to −2 were calculated, in a supercell of 80 atoms whose images lie 9.6 Å apart. There, at one mean-value k-point, away from Γ, VASP relaxed twelve defect structures with PBEsol, and then, with r²SCAN, the best at each charge that the defect held. A relaxation stops, often at its first step in the second functional, once it is predicted to gain under 4 meV more in the first or 8 meV in the second, and that gain is counted. One that runs out of steps may have up to 50 meV left. The size correction (after Kumagai and Oba) uses a static permittivity of 6.8 to 9.9 by axis.", "Only the nearest neighbours are listed, so longer bonds may be left out.", "In our tests on nine oxides of Zn, Cd or main-group metals, DD-RSH-CAM's gap was always wider than the measured one, by 0.7 eV on average. So this gap may be too wide, and levels may lie nearer one edge or both than is given.", "The remaining notes are on the crystal's structure and ground state.", "The gap in r²SCAN is typically 20 to 30% too narrow, by our tests."], "caution": "Some of these results are doubtful; see the notes after them.", "values": {"host_band_gap_eV": 6.86, "stable_charges": [2, 1, 0], "transition_levels": [{"charges": "+2/+1", "above_valence_band_eV": 2.67, "below_conduction_band_eV": 4.19}, {"charges": "+1/0", "above_valence_band_eV": 3.04, "below_conduction_band_eV": 3.82}]}, "structure": {"cell": {"a": 4.822, "c": 5.785}, "sites": [["Al", "2c", "1/3", "2/3", 0], ["Ge", "2e", 0, 0, 0.2916], ["O", "6k", 0.3446, 0, 0.1798]], "relaxed_in": "r²SCAN", "starting_structure": "a calculated one from the Open Quantum Materials Database"}, "ground_state": {"method": "r²SCAN", "program": "our DFT code", "energy_above_hull_meV_per_atom": 19, "magnetic_order": "none"}, "notes_on_the_results": {"notes": ["VASP then ran DD-RSH-CAM on three of the defect's structures and on the perfect cell, with the atoms held. Those are the states that were stable in r²SCAN or might become so, and the hybrid hasn't tested any other charge. The valence-band top is the perfect cell's highest level, moved by r²SCAN's step from its k-point to the true top, and the gap of 6.9 eV is DD-RSH-CAM's by our DFT code. DD-RSH-CAM's share of exact exchange falls from 100% at short range to 30% at long range, which is the inverse of the crystal's electronic permittivity, and is half way between at 0.3 Å.", "As the Fermi level rises through the gap, the defect's charge goes from +2 to +1, then 0. (+2/+1) lies 2.67 eV above the valence-band top and 4.19 eV below the conduction-band bottom. (+1/0) lies 3.04 eV above the valence-band top and 3.82 eV below the conduction-band bottom. No negative state was found to be stable in the gap.", "Counting from the valence-band top, the study from r²SCAN's energies, in HSE06's gap of 5.0 eV, has (+2/+1) at 1.35 eV; (+1/0) at 1.73 eV. That puts (+2/+1) 3.69 eV and (+1/0) 3.31 eV below HSE06's conduction-band bottom.", "At a charge of 0, its nearest Ge (at first 1.78 Å away) moves about 0.3 Å inwards, and its 2 nearest Al (at first 1.89 Å away) move about 0.15 Å outwards. At a charge of +1, with one unpaired electron and 47% of the atoms' spin on one Ge, its nearest Ge (at first 1.78 Å away) moves by under 0.05 Å on average, and its 2 nearest Al (at first 1.89 Å away) move about 0.25 Å outwards. At a charge of +2, one Ge atom nearby moves 1.0 Å away from the site, and then has 3 O at 1.76 to 2.05 Å.", "At a charge of +1, DD-RSH-CAM leaves a force of 1.1 eV/Å, net of any in the perfect cell, on an atom, so that state might gain up to some tenths of an eV by relaxing."]}, "run_times": {"this_property": ["Our DFT code, r²SCAN DFPT permittivity and Born charges with their ground state (10 atoms, 81 k-points, further k-points of its own for the field's response): 15 s on 4 vCPUs (Intel Xeon 6975P-C).", "Our DFT code, RPA@r²SCAN dielectric matrix at one q-point with its ground state (10 atoms, 3 k-points, 1,045 empty bands, 150 eV screening cutoff): 12 s on 16 vCPUs (AMD EPYC).", "Our DFT code, DD-RSH-CAM single point (10 atoms, 4×4×4 k-mesh): 7 s on 16 vCPUs (AMD EPYC).", "Our DFT code, DD-RSH-CAM's screened stand-in single point with band energies (10 atoms, 4×4×4 k-mesh, bands at 1 k-point): 15 s on 16 vCPUs (AMD EPYC).", "Our DFT code, r²SCAN single point (10 atoms, 81 k-points): 8 s on 4 vCPUs (AMD EPYC 7R43).", "Our DFT code, HSE06 single point with band energies (10 atoms, 4×4×4 k-mesh, bands at 1 k-point): 8 s on 16 vCPUs (AMD EPYC).", "Our DFT code, r²SCAN single point with band energies (10 atoms, 180 k-points, bands at 4 k-points): 6 s on 4 vCPUs (Intel Xeon 6975P-C).", "Our DFT code, r²SCAN DFPT Γ-point phonons, permittivity and Born charges with their ground state (10 atoms, 81 k-points, further k-points of its own for the field's response): 22 s on 4 vCPUs (AMD EPYC 9R45).", "pydefect, finite-size charge corrections, 13 runs: 2 to 4 s each on 4 vCPUs (AMD EPYC), summing to 37 s.", "Its runs, timed or not, include those on the perfect crystal, and the semilocal search for the defect's structures."]}}